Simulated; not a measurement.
{"formula": "Nb2AlC", "space_group": "P6_3/mmc", "property": "cell", "units": {"volume": "Å³ per atom", "a": "Å", "c": "Å"}, "notes": ["A calculated cell leaves out zero-point and thermal expansion, unless its method names them.", "The starting structure is a calculated one from the Materials Project, with 8 atoms in the primitive cell.", "A method without structure_from relaxed the crystal itself. Its time sums all of its runs on this crystal, with any search of magnetic orders. A method with structure_from starts from that ground state, whose runs its time leaves out, and so does one with relaxed_again_from, which then relaxes the crystal by its own method. Runs on elements and free atoms, which many crystals share, are mostly left out too. Machines differ, so like runs' times can differ severalfold. K-points are counted before symmetry."], "calculated": {"the local density approximation": [{"method": "LDA", "program": "our DFT code", "values": {"volume": 14.08, "a": 3.077, "c": 13.738}, "vCPU_hours": 0.15, "longest_run": "Our DFT code, LDA relaxation (8 atoms, 1,024 k-points, 4 steps): 35 s on 4 vCPUs (Intel Xeon)"}], "GGAs": [{"method": "AM05", "program": "VASP 6.6.1", "values": {"volume": 14.27, "a": 3.083, "c": 13.869}}, {"method": "BLYP", "program": "our DFT code", "values": {"volume": 15.19, "a": 3.168, "c": 13.982}, "vCPU_hours": 0.12, "longest_run": "Our DFT code, BLYP single point with band energies (8 atoms, 432 k-points, bands at 164 k-points): 33 s on 4 vCPUs (Intel Xeon)"}, {"method": "PBE", "program": "our DFT code", "values": {"volume": 14.68, "a": 3.119, "c": 13.94}, "vCPU_hours": 0.11, "longest_run": "Our DFT code, PBE relaxation (8 atoms, 1,024 k-points, 4 steps): 17 s on 4 vCPUs (Intel Xeon)"}, {"method": "PBEsol", "program": "our DFT code", "values": {"volume": 14.33, "a": 3.092, "c": 13.846}, "vCPU_hours": 0.14, "longest_run": "Our DFT code, PBEsol relaxation (8 atoms, 1,024 k-points, 4 steps): 35 s on 4 vCPUs (Intel Xeon)"}, {"method": "revPBE", "program": "our DFT code", "values": {"volume": 14.84, "a": 3.13, "c": 13.998}, "vCPU_hours": 0.14, "longest_run": "Our DFT code, revPBE single point with band energies (8 atoms, 507 k-points, bands at 164 k-points): 27 s on 4 vCPUs (Intel Xeon)"}, {"method": "RPBE", "program": "our DFT code", "values": {"volume": 14.9, "a": 3.133, "c": 14.018}, "vCPU_hours": 0.11, "longest_run": "Our DFT code, RPBE single point (8 atoms, 363 k-points, spin-polarised, light settings): 17 s on 4 vCPUs (Intel Xeon)"}], "GGAs with dispersion forces": [{"method": "BEEF-vdW", "program": "VASP 6.6.1", "values": {"volume": 14.65, "a": 3.115, "c": 13.951}}, {"method": "optB86b-vdW", "program": "VASP 6.6.1", "values": {"volume": 14.51, "a": 3.105, "c": 13.903}}, {"method": "optB88-vdW", "program": "VASP 6.6.1", "values": {"volume": 14.68, "a": 3.123, "c": 13.899}}, {"method": "PBE+D3", "program": "our DFT code", "values": {"volume": 14.22, "a": 3.084, "c": 13.811}, "vCPU_hours": 0.083, "longest_run": "Our DFT code, PBE+D3 single point (8 atoms, 1,024 k-points): 14 s on 4 vCPUs (Intel Xeon)"}, {"method": "rev-vdW-DF2", "program": "VASP 6.6.1", "values": {"volume": 14.52, "a": 3.108, "c": 13.888}}, {"method": "revPBE+D3", "program": "our DFT code", "values": {"volume": 13.98, "a": 3.064, "c": 13.754}, "vCPU_hours": 0.11, "longest_run": "Our DFT code, revPBE+D3 single point with band energies (8 atoms, 507 k-points, bands at 164 k-points): 31 s on 4 vCPUs (Intel Xeon)"}, {"method": "rVV10", "program": "VASP 6.6.1", "values": {"volume": 14.85, "a": 3.132, "c": 13.992}}, {"method": "vdW-DF-cx", "program": "VASP 6.6.1", "values": {"volume": 14.41, "a": 3.095, "c": 13.89}}, {"method": "vdW-DF2", "program": "VASP 6.6.1", "values": {"volume": 15.36, "a": 3.176, "c": 14.069}}, {"method": "vdW-DF3-opt2", "program": "VASP 6.6.1", "values": {"volume": 14.48, "a": 3.105, "c": 13.875}}], "meta-GGAs": [{"method": "LAK", "program": "VASP 6.6.1", "values": {"volume": 14.85, "a": 3.126, "c": 14.034}}, {"method": "MS2", "program": "VASP 6.6.1", "values": {"volume": 14.45, "a": 3.101, "c": 13.877}}, {"method": "OFR2", "program": "VASP 6.6.1", "values": {"volume": 14.44, "a": 3.099, "c": 13.895}}, {"method": "revTPSS", "program": "VASP 6.6.1", "values": {"volume": 14.42, "a": 3.095, "c": 13.908}}, {"method": "r²SCAN", "program": "our DFT code", "values": {"volume": 14.55, "a": 3.104, "c": 13.954}, "vCPU_hours": 0.063, "longest_run": "Our DFT code, r²SCAN single point (8 atoms, 128 k-points, spin-polarised): 11 s on 4 vCPUs (AMD EPYC 7R43)"}, {"method": "r²SCAN", "program": "VASP 6.6.1", "values": {"volume": 14.54, "a": 3.104, "c": 13.938}}, {"method": "r²SCAN+D3", "program": "our DFT code", "values": {"volume": 14.36, "a": 3.089, "c": 13.893}, "vCPU_hours": 0.12, "longest_run": "Our DFT code, r²SCAN+D3 single point with band energies (8 atoms, 507 k-points, bands at 164 k-points): 37 s on 4 vCPUs (Intel Xeon)"}, {"method": "r²SCAN+D4", "program": "our DFT code", "values": {"volume": 14.46, "a": 3.097, "c": 13.924}, "vCPU_hours": 0.14, "longest_run": "Our DFT code, r²SCAN+D4 relaxation (8 atoms, 432 k-points, 5 steps): 25 s on 4 vCPUs (Intel Xeon)"}, {"method": "r²SCAN+rVV10", "program": "our DFT code", "values": {"volume": 14.47, "a": 3.097, "c": 13.937}, "vCPU_hours": 0.11, "longest_run": "Our DFT code, r²SCAN+rVV10 single point (8 atoms, 128 k-points, spin-polarised): 22 s on 4 vCPUs (Intel Xeon)"}, {"method": "r²SCAN-L", "program": "VASP 6.6.1", "values": {"volume": 14.54, "a": 3.107, "c": 13.906}}, {"method": "SCAN", "program": "VASP 6.6.1", "values": {"volume": 14.46, "a": 3.101, "c": 13.89}}], "hybrid functionals": [{"method": "B3LYP", "program": "our DFT code", "values": {"volume": 14.9, "a": 3.153, "c": 13.846}, "vCPU_hours": 1.4, "longest_run": "Our DFT code, B3LYP single point (8 atoms, 128 k-points, spin-polarised): 1.9 min on 16 vCPUs (AMD EPYC)"}, {"method": "HSE06", "program": "our DFT code", "values": {"volume": 14.44, "a": 3.107, "c": 13.821}, "vCPU_hours": 0.83, "longest_run": "Our DFT code, HSE06 relaxation (8 atoms, 128 k-points, 5 steps): 59 s on 16 vCPUs (AMD EPYC)"}, {"method": "HSE06+D3", "program": "our DFT code", "values": {"volume": 13.83, "a": 3.058, "c": 13.664}, "vCPU_hours": 0.94, "longest_run": "Our DFT code, HSE06+D3 relaxation (8 atoms, 128 k-points, 6 steps): 1.8 min on 16 vCPUs (Intel Xeon)"}, {"method": "HSEsol", "program": "our DFT code", "values": {"volume": 14.23, "a": 3.091, "c": 13.755}, "vCPU_hours": 1.4, "longest_run": "Our DFT code, HSEsol relaxation (8 atoms, 128 k-points, 6 steps): 2.3 min on 16 vCPUs (AMD EPYC)"}, {"method": "PBE0", "program": "our DFT code", "values": {"volume": 14.47, "a": 3.113, "c": 13.799}, "vCPU_hours": 1.3, "longest_run": "Our DFT code, PBE0 relaxation (8 atoms, 128 k-points, 7 steps): 1.9 min on 16 vCPUs (Intel Xeon)"}, {"method": "r²SCAN0", "program": "our DFT code", "values": {"volume": 14.32, "a": 3.089, "c": 13.859}, "vCPU_hours": 1.4, "longest_run": "Our DFT code, r²SCAN0 relaxation (8 atoms, 128 k-points, 5 steps): 1.9 min on 16 vCPUs (Intel Xeon)"}, {"method": "r²SCANh", "program": "our DFT code", "values": {"volume": 14.47, "a": 3.1, "c": 13.907}, "vCPU_hours": 1.6, "longest_run": "Our DFT code, r²SCANh relaxation (8 atoms, 128 k-points, 6 steps): 3.5 min on 16 vCPUs (AMD EPYC)"}]}}